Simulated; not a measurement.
{"formula": "CuGeF6", "space_group": "P-1", "property": "dielectric response", "method": {"name": "r²SCAN finite displacements for the vibrations and the Born charges, by forces and Berry phases, and HSE06 perturbation theory for the electronic permittivity, at 0 K, in its magnetic order", "program": "dft", "known_error": "In our tests of this method on magnetic insulators in which HSE06 gave a value, most of them with a U, the electronic permittivity was typically 5% from the measured one (12 crystals, whose mean errors reached 10%), and the static one typically 7% (15, many measured at room temperature, whose mean errors reached 21%)."}, "notes": ["Perturbation theory here doesn't take r²SCAN with spin, so the electronic permittivity is HSE06's, on the same structure.", "The indices and the reflectance, at normal incidence, hold well below the gap and above the vibrations, and the polarisability is by Clausius and Mossotti's relation. A single permittivity is a mean over directions, and the single index and the reflectance follow from the mean electronic permittivity. The principal indices are listed lowest first, and the birefringence is their spread.", "Tensors have x along a and y in the plane of a and b, and a Born tensor is that of the atom at its site's listed position, with a row for each direction of the field. An element's sites are numbered in the structure's order.", "The listed frequencies are harmonic, at Γ and transverse, with each degenerate set given once. Stability away from Γ wasn't calculated.", "The remaining notes are on the crystal's structure and ground state.", "r²SCAN can choose the wrong magnetic order, or give one to a crystal that really has none."], "caution": "Some of these results are doubtful; see the notes after them.", "structure": {"cell": {"a": 4.829, "b": 4.955, "c": 5.164, "alpha": 63.11, "beta": 89.73, "gamma": 61.68}, "sites": [["Cu", "1a", 0, 0, 0], ["Ge", "1f", 0.5, 0, 0.5], ["F", "2i", 0.1356, 0.1262, 0.256], ["F", "2i", 0.2555, 0.1334, 0.7389], ["F", "2i", 0.4169, 0.4373, 0.2783]], "relaxed_in": "r²SCAN", "starting_structure": "a calculated one, made by putting other elements into a structure from the Materials Project or the Crystallography Open Database and relaxing it with the learned potential PET-OMat"}, "values": {"static_permittivity": 5.43, "electronic_permittivity": 2.23, "ionic_permittivity": 3.2, "refractive_index": 1.49, "principal_refractive_indices": [1.467, 1.5, 1.51], "birefringence": 0.043, "reflectance_below_the_gap": 0.039, "electronic_polarisability_Å3_per_formula_unit": 6.48, "static_permittivity_tensor": [[5.28, -0.49, 0.31], [-0.49, 5.13, 0.07], [0.31, 0.07, 5.89]], "electronic_permittivity_tensor": [[2.24, 0.02, -0.02], [0.02, 2.18, 0.05], [-0.02, 0.05, 2.26]], "born_charges_e": [{"site": "Cu", "mean": 2.26, "tensor": [[2.31, 0.28, -0.05], [-0.09, 2.09, 0.18], [-0.1, 0.19, 2.37]]}, {"site": "Ge", "mean": 3.91, "tensor": [[4.04, -0.54, 0], [0.38, 3.64, 0.27], [0.14, 0.29, 4.04]]}, {"site": "F1", "mean": -1.05, "tensor": [[-1.25, -0.22, -0.55], [-0.3, -0.78, -0.28], [-0.58, -0.26, -1.12]]}, {"site": "F2", "mean": -1.04, "tensor": [[-1.16, 0.36, 0.51], [0.27, -0.88, -0.32], [0.5, -0.34, -1.1]]}, {"site": "F3", "mean": -0.99, "tensor": [[-0.77, -0.02, 0.06], [-0.12, -1.21, 0.38], [0.06, 0.36, -0.99]]}], "infrared_active_frequencies_cm-1": [155, 181, 207, 214, 245, 277, 315, 384, 396, 565, 574, 655], "permittivity_that_each_adds": [0.69, 0.29, 0.23, 0.21, 0.25, 0.41, 0.23, 0.09, 0.17, 0.28, 0.23, 0.14], "other_optical_frequencies_cm-1": [120, 140, 212, 319, 332, 338, 390, 495, 658], "highest_polar_longitudinal_frequency_cm-1": 725}, "ground_state": {"method": "r²SCAN", "program": "dft", "energy_above_hull_meV_per_atom": 0, "magnetic_order": "antiferromagnetic"}, "notes_on_the_results": {"notes": ["Of the 3.20 that the ions add to the mean permittivity, 0.69 comes from the vibration at 155 cm⁻¹ (kinetic energy 67% Cu and 27% F), 0.41 from that at 277 cm⁻¹ (73% F and 24% Ge) and 0.29 from that at 181 cm⁻¹ (75% F and 24% Cu). The polar vibrations' mean frequency, weighted by what each adds and taken over inverse squares, is 225 cm⁻¹.", "The lowest optical vibration's kinetic energy is 100% F, and the highest one's 100% F.", "Where the gap without exact exchange is narrow or closed, as it is here, HSE06's electronic permittivity can be far off.", "The structure's symmetry forbids piezoelectricity.", "For comparison, the crystal was relaxed again and calculated wholly in PBEsol, with a U of 7 eV on Cu. Its volume there is 2.0% larger. Its gap on the k-mesh is then 3.27 eV. That gives a mean electronic permittivity of 2.46 and a static one of 5.99, with the lowest vibration at 112 cm⁻¹. That relaxation, and any run in PBEsol with phonons or Berry phases, count in this record's times, but not in its values.", "The remaining notes are on the crystal's structure and ground state.", "Without a U, the gap in r²SCAN of a compound with moments on an open d shell can be several times too narrow."]}, "run_times": {"this_property": ["r²SCAN finite-difference Γ-point phonons with their ground state (16 atoms, 126 k-points, spin-polarised): 4.5 min on 16 vCPUs (AMD EPYC).", "r²SCAN single point with Berry-phase polarisation, 25 runs (16 atoms, 280 k-points, spin-polarised): 15 to 53 s each on 16 vCPUs (AMD EPYC), summing to 16 min.", "HSE06 single point (16 atoms, 48 k-points, spin-polarised): 31 s on 16 vCPUs (AMD EPYC).", "HSE06 DFPT permittivity and Born charges with their ground state (16 atoms, 48 k-points, further k-points of its own for the field's response, spin-polarised): 5.0 min on 32 vCPUs (AMD EPYC).", "PBEsol+U single point, 4 runs (16 atoms, spin-polarised): from 10 s (32 k-points, light settings) to 14 s (60 k-points) on 4 vCPUs (AMD EPYC), summing to 48 s.", "PBEsol+U single point (16 atoms, 224 k-points, spin-polarised): 15 s on 16 vCPUs (AMD EPYC).", "PBEsol+U search for the lowest filling of the orbitals, 2 runs (16 atoms, 18 k-points, spin-polarised, light settings): 5 to 31 s each on 4 vCPUs (AMD EPYC).", "PBEsol+U relaxation (16 atoms, 60 k-points, spin-polarised, 7 steps): 15 s on 16 vCPUs (AMD EPYC).", "PBEsol+U single point with band energies, 3 runs (16 atoms, 224 k-points, spin-polarised): from 16 s (bands at 60 k-points) to 25 s (bands at 177 k-points) on 16 vCPUs (AMD EPYC), summing to 59 s.", "PBEsol+U DFPT Γ-point phonons, permittivity and Born charges with their ground state (16 atoms, 60 k-points, further k-points of its own for the field's response, spin-polarised): 72 s on 16 vCPUs (AMD EPYC).", "Together these used 8.9 vCPU-hours."]}}